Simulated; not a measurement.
{"formula": "Li2ZrF6", "space_group": "P-31m", "property": "the optical frequencies, with the atoms that move in each", "method": {"name": "lattice dynamics at Γ, starting from the crystal as relaxed in r²SCAN", "program": "our DFT code", "run_in": "r²SCAN", "as_run": ["Our DFT code calculated the vibrations at Γ by perturbation theory in r²SCAN, for the relaxed crystal."], "in_general": "The harmonic frequencies at the zone centre of the primitive cell are calculated in the ground state's own method and magnetic order, for a metal or an insulator. They leave out the longitudinal shift, anharmonicity and the rest of the zone, so they can't show that a crystal is stable. Against 15 or more crystals' measurements, r²SCAN's and HSE06's highest frequency was typically 2 or 3% off, more if soft. Our DFT code gives the force constants, or VASP the forces on displaced atoms, from which our own scripts take them. The scripts impose the crystal's symmetry and the acoustic sum rule, and find the modes."}, "notes": ["Our DFT code calculated the vibrations at Γ by perturbation theory in r²SCAN, for the relaxed crystal."], "values": {"lowest_optical_vibration_at_Γ_in_cm⁻¹": 165, "highest_vibration_at_Γ_without_the_longitudinal_shift_in_cm⁻¹": 579}, "structure": {"cell": {"a": 4.951, "c": 4.642}, "sites": [["Li", "2c", "1/3", "2/3", 0], ["Zr", "1b", 0, 0, 0.5], ["F", "6k", 0.3304, 0, 0.2431]], "relaxed_in": "r²SCAN", "starting_structure": "a measured one from the Crystallography Open Database"}, "notes_on_the_results": {"notes": ["Optical vibrations at Γ in cm⁻¹, each with the element that has the largest share of its kinetic energy: 165 (69% F), 169 (×2, 100% F), 175 (×2, 76% F), 209 (89% F), 240 (×2, 92% F), 249 (×2, 100% F), 270 (100% F), 285 (89% Li), 298 (100% F), 320 (×2, 91% Li), 342 (75% Li), 390 (×2, 88% Li), 450 (×2, 72% F), 482 (×2, 89% F), 494 (54% F), 579 (100% F). In a polar crystal these are the transverse frequencies.", "Each element's frequency in cm⁻¹, if one of its atoms moved in every primitive cell, all in step, with the other atoms held, as a root mean square over sites and directions: Li 347, Zr 264 and F 317. The root mean square of all the frequencies at Γ, with the three acoustic ones as zero, is 319 cm⁻¹."]}, "run_times": {"this_calculation": ["Our DFT code, r²SCAN DFPT Γ-point phonons with their ground state (9 atoms, 5×5×5 k-mesh): 8 s on 16 vCPUs (AMD EPYC)."]}}